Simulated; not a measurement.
{"film": "amorphous In–Zn oxide (In:Zn = 1:1)", "defect": "one added H", "method": "Plane-wave PAW DFT in VASP 6.6.1, with the potentials In_d, Ga_d_GW, Zn, O and H, at 450 eV, in a periodic amorphous cell of about 72 metal atoms, made self-consistent at the one k-point (¼, ¼, ¼). Each run begins with a rough one in PBEsol, which in a charged cell gives a BRMIX warning, as it starts from neutral atoms. Every run is a single point at a structure that r²SCAN relaxed in our DFT code, in a cell that a learned potential had quenched. A defect's structure is a minimum from a search about one site. It needn't be the lowest there, nor its charge the stable one. The cell has one defect for about 100 O, and a uniform background cancels any charge. Its O are matched to the perfect film's by the least movement, which also names any vacant site, and a distance from the defect is from the nearest of that site and its H. r²SCAN and LAK are meta-GGAs, and HSE06 is a screened hybrid. A shift is a core electron's binding energy, as XPS sees it, less its element's mean in the perfect cell. An initial-state shift has no hole, and is that of the depth of r²SCAN's 1s level, for the metals too. A shift with the hole comes from the cost in total energy of taking an electron from one atom's O 1s, In 3d, Ga 2p or Zn 2p shell and out of the cell, while the valence electrons relax, without spin, and the atoms and the other core electrons are held. That cost less the 1s level's depth is set against its mean over eight O, or two atoms of that metal, drawn at random from the perfect cell, and the difference is added to the initial-state shift. A defect's cell is aligned with the perfect one on the levels of the half of the atoms that lie furthest from the defect. The atoms described are any hydroxyl's O, the nearest metal to any H on metal and, where electrons are trapped, the nearby metal or pair of metals whose spheres gain most s electrons in r²SCAN. Beside an H, those must also match the metals that hold the electrons in our DFT code. If that leaves no O or no metal, the most changed one is added, which is that within 4 Å whose 1s level the defect moves most, up or down. In, Ga and Zn count as bonded to O within 2.65, 2.35 and 2.5 Å, and to H within 2.45, 2.2 and 2.25, and H to O within 1.3.", "film's_making": "The film is modelled by 7 cubic, periodic and stoichiometric cells of 162 atoms, with no surface and no hydrogen of their own. A learned potential cooled each from a melt, at 10 K/ps from 1,900 to 700 K, at no pressure. 5 more of this film's cells were dropped for beginning to crystallise. r²SCAN relaxed the cells to zero pressure, though a cube keeps a shear stress of about 1 GPa, and aged them: it put a vacancy (neutral, and +2) or a proton at each O, or a hydride beside each metal atom, relaxed, undid that and relaxed again, and kept any form that was over 0.04 eV lower with no O–O or metal–metal bond. A wider search can still find lower ones. A sputtered or ALD film isn't made so, and its structure may differ.", "known_errors": "An initial-state shift can have the wrong sign beside a defect: in our first 450 or so defects, r²SCAN's hole added 0.4 to 1.0 eV at a hydroxyl, and took 0.3 to 1.0 eV from a metal with trapped electrons, 0.2 ± 0.1 from a hydride's metal and 0.1 ± 0.2 from an O beside a vacancy. Beside a charged defect that was alone, with no free carriers, the shifts would be roughly 0.2 eV higher for each positive charge and lower for each negative one, which can be 100% of them, and that isn't added. The few drawn atoms leave the zero of the shifts with a hole unsure by about 0.04 eV, or 8% of a shift of 0.5 eV. In five defects' cells, a cutoff of 600 eV or four k-points moved r²SCAN's shifts by at most 0.01 eV, or 2% of their mean size. Between gases, such shifts were within about 5% of those of PySCF with all electrons, though each metal had only two or three gases. No larger cell was tried, and no second code has repeated a film.", "lab_check": "Against hydroxyls' measured O 1s shifts in eight crystalline hydroxides and oxyhydroxides, r²SCAN's were 14% (0.16 eV) off on average, mostly too small, which passes our bar of 25%. LAK's and HSE06's were 12% off. In amorphous InGaZnO₄, ZnGa₂O₄ and ZnAl₂O₄, seven separations of O 1s from a metal's line, less the same in that metal's own oxide, were 92% (0.23 eV) off in r²SCAN, which misses that bar, though the sources themselves scatter by 0.1 to 0.3 eV. The shifts of metal–metal bonds in GaSe and InSe had the right sign and were 33% too small, but are too few for a test. No shift at a vacancy or a hydride was checked.", "series": "XPS shifts: added H atoms in amorphous In–Zn oxide (In:Zn = 1:1)", "cell": {"name": "cell 7, site 147, from a search of the whole cell", "atoms_with_no_defect": "In36 Zn36 O90", "side_Å": 12.81, "film's_density_g/cm³": 6.32}, "charge": "−1", "hydrogen_is": "a hydroxyl", "atoms_within_4_Å_of_the_defect_or_described_below,_by_their_numbers_in_this_cell,_xyz_in_Å": "H 162: 0.00 0.00 0.00; O 106: -0.10 0.29 0.94; O 79: -0.19 -0.61 -1.80; Zn 71: 1.77 -0.78 -1.55; Zn 50: -1.98 1.37 0.71; In 2: -0.21 -1.57 2.05; O 116: 2.03 -1.91 -0.01; In 18: 1.51 1.79 1.79; O 119: -1.68 2.27 -1.06; In 32: -0.46 1.18 -2.81; O 117: 1.41 2.82 -0.02; O 147: -1.80 -2.46 1.12; O 73: -3.32 0.07 0.04; In 25: 2.51 1.75 -1.67; Zn 38: -0.80 -2.32 -2.54; O 150: -1.43 2.24 2.43; O 87: 1.71 -1.74 2.85; O 82: 3.40 0.76 1.62; O 102: -1.28 -0.75 3.64; Zn 64: 1.52 -3.63 -0.66; O 113: 0.76 2.90 -2.63; In 10: -0.22 3.87 -0.95", "about_this_form": ["Unlike most, this form came from a search of the whole cell, and its H lies within 3.5 Å of the site.", "In r²SCAN this form's highest filled level lies over the conduction edge or within 0.3 eV of it, so in a larger cell the band may take its electrons.", "Its H is bonded as at charge +1, and metals nearby trap the two further electrons. Except in Ga-rich films with no In, such forms nearly always lie over their site's form at +1 in HSE06, even with the Fermi level at the conduction edge.", "The film doesn't go back once this defect is undone, so its changes include a lasting rearrangement."], "atoms": [{"line": "O 1s of atom 106", "is": "a hydroxyl's O", "neighbours_(and_how_many_O_each_metal_has)": "In at 2.17 Å (5 O), Zn at 2.18 Å (5 O), In at 2.36 Å (5 O); H at 0.985 Å", "from_the_defect_Å": 0.98, "in_the_perfect_film": "Zn at 2.05 Å (4 O), Zn at 2.08 Å (4 O), In at 2.14 Å (5 O), In at 2.19 Å (5 O)", "moved_from_there_Å": 0.32, "initial-state_shift_in_r²SCAN_eV": 0.91, "of_which_the_change_from_the_perfect_film_eV": 0.78, "shift_with_the_hole_eV": {"r²SCAN": 1.53, "LAK": 1.69, "HSE06": 1.53}}, {"line": "In 3d of atom 25", "is": "a metal with a share of the trapped electrons", "neighbours": "O at 2.15, 2.26, 2.28 and 2.31 Å; nearest metal Zn at 2.63 Å", "from_the_defect_Å": 3.48, "in_the_perfect_film": "O at 2.06, 2.10, 2.16, 2.17 and 2.19 Å; nearest metal In at 3.07 Å", "moved_from_there_Å": 0.46, "s_electrons_gained_in_r²SCAN": 0.14, "initial-state_shift_in_r²SCAN_eV": 0.28, "of_which_the_change_from_the_perfect_film_eV": 0.41, "shift_with_the_hole_eV": {"r²SCAN": -0.26, "LAK": -0.25, "HSE06": -0.3}}, {"line": "Zn 2p of atom 71", "is": "a metal with a share of the trapped electrons", "neighbours": "O at 1.93, 1.98 and 2.05 Å; nearest metal In at 2.63 Å", "from_the_defect_Å": 2.48, "in_the_perfect_film": "O at 1.93, 1.94, 1.94 and 2.08 Å; nearest metal In at 3.09 Å", "moved_from_there_Å": 0.98, "s_electrons_gained_in_r²SCAN": 0.06, "initial-state_shift_in_r²SCAN_eV": 0.6, "of_which_the_change_from_the_perfect_film_eV": 0.83, "shift_with_the_hole_eV": {"r²SCAN": -0.09, "LAK": -0.17, "HSE06": -0.14}}], "other_atoms_within_4_Å": {"columns": "the atom (and its neighbours), its distance from the defect in Å, its initial-state shift in r²SCAN, and the change in that from the perfect film, in eV", "rows": ["O 79 (InZn2) 1.91 -0.09 0.05", "Zn 50 (5 O, was 4 O) 2.51 0.08 0.04", "In 2 (5 O) 2.59 0.13 0.16", "O 116 (InZn2, was In2Zn2) 2.78 -0.18 -0.23", "In 18 (5 O) 2.95 0.06 0.20", "O 119 (In3Zn) 3.02 0.47 -0.06", "In 32 (5 O) 3.08 0.25 -0.05", "O 117 (In3) 3.16 -0.29 -0.05", "O 147 (InZn2) 3.25 0.11 0.10", "O 73 (InZn3) 3.32 -0.18 0.01", "Zn 38 (4 O) 3.54 0.07 -0.01", "O 150 (Zn4) 3.60 -0.07 0.00", "O 87 (In3Zn) 3.75 0.10 0.17", "O 82 (In3Zn) 3.84 0.15 0.08", "O 102 (InZn3) 3.93 -0.11 -0.02", "Zn 64 (4 O) 3.99 0.10 -0.24", "O 113 (In4) 3.99 0.19 -0.06", "In 10 (6 O) 3.99 0.10 -0.03"]}, "initial-state_shifts_in_r²SCAN_of_the_cell's_89_O_other_than_a_hydroxyl's": {"mean_change_from_the_perfect_film_of_the_11_within_4_Å_eV": 0.0, "greatest_eV": {"here": 0.52, "at_the_same_sites_in_the_perfect_film": 0.75}, "number_over_+0.8_eV": {"here": 0, "at_the_same_sites_in_the_perfect_film": 0}}, "rough_addition_to_the_shifts_beside_the_defect_if_it_were_alone,_with_no_background_or_free_carriers,_as_a_point_charge_in_the_film's_calculated_static_permittivity_eV": -0.18, "mean_seconds_for_one_hole_on_16_vCPUs,_with_the_last_two_starting_from_r²SCAN's_orbitals": {"the start in PBEsol": 317, "r²SCAN": 639, "LAK": 726, "HSE06": 2655}, "run_times": ["r²SCAN ground state, with core levels and field gradients, in VASP, 2 runs (162 to 163 atoms): 622 to 746 s each on 16 vCPUs (AMD EPYC, Intel Xeon).", "single points with a core hole in r²SCAN, then LAK, then HSE06, in VASP, 3 runs (163 atoms): 2,602 to 7,074 s each on 16 vCPUs (AMD EPYC, Intel Xeon).", "LAK ground state, with core levels and field gradients, in VASP (163 atoms): 1,068 s on 16 vCPUs (AMD EPYC).", "HSE06 ground state, with core levels and field gradients, in VASP (163 atoms): 3,425 s on 16 vCPUs (AMD EPYC)."]}